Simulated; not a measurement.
{"formula": "CaAsO3", "space_group": "P-1", "property": "surface energy and band edges", "of": {"face": "(0 0 1)", "termination": "O (out of AsO2), with AsO (out of AsO2) at 1.55 Å and As at 2.07 Å beneath it as cut"}, "method": {"name": "r²SCAN on a slab, with HSE06 for the band edges that are marked so", "program": "dft", "known_error": "In our tests on ten faces, ionisation energies were on average 0.4 eV off in HSE06 and 0.8 in r²SCAN, and up to 1.1 and 1.7 too low (MgO), and seven faces' affinities 0.3 and 0.4 eV off on average, and up to 0.9 and 1.2; the surface energy is untested."}, "notes": ["The band edges are the crystal's own, and leave out the face's states in the gap.", "The cut isn't flat, but goes round some atoms.", "The cut breaks 8.7 Ca–O (2.40 to 2.41 Å) bonds per nm², for the two new faces together.", "The slab is bare and stoichiometric. A learned potential (PET-OMat) chose its cut and starting positions, from which r²SCAN relaxed it, with its middle held. A reconstruction may have been missed.", "The remaining notes are on the crystal's structure and ground state.", "The gap in r²SCAN is typically 20 to 30% too narrow, by our tests."], "structure": {"cell": {"a": 6.812, "b": 6.866, "c": 6.742, "alpha": 94.02, "beta": 109.9, "gamma": 99.83}, "sites": [["Ca", "2i", 0.2476, 0.3464, 0.3092], ["Ca", "2i", 0.2501, 0.8794, 0.5956], ["As", "2i", 0.2764, 0.3659, 0.7922], ["As", "2i", 0.2823, 0.8298, 0.1296], ["O", "2i", 0.1176, 0.8189, 0.8787], ["O", "2i", 0.1187, 0.201, 0.5649], ["O", "2i", 0.1945, 0.6601, 0.2623], ["O", "2i", 0.3489, 0.0471, 0.2938], ["O", "2i", 0.3962, 0.5377, 0.6701], ["O", "2i", 0.4698, 0.1887, 0.8778]], "relaxed_in": "r²SCAN", "starting_structure": "a guess, made by putting other elements into another crystal's structure, and relaxing or resizing it with learned potentials", "slab": {"atoms": 60, "thickness_A": 18.8, "surface_cell": {"a": 6.81, "b": 6.87, "gamma": 99.8}}}, "values": {"surface_energy_J_per_m2": 0.67, "ionisation_energy_eV": 7.89, "electron_affinity_eV": 3.48, "ionisation_energy_hse06_eV": 8.51, "electron_affinity_hse06_eV": 3.14, "gap_at_face_eV": 4.24, "filled_surface_states_above_valence_top_eV": 0.17, "tensile_surface_stress_averaged_over_directions_N_per_m": 0.3, "outer_atoms_move_out_from_slab_middle_A": {"O": -0.23}}, "ground_state": {"method": "r²SCAN", "program": "dft", "energy_above_hull_meV_per_atom": 0, "magnetic_order": "none"}, "notes_on_the_results": {"notes": ["Another cut of this face gives 0.6 J/m²."]}, "run_times": {"this_property": ["The learned potential PET-OMat, first guess at the structure, which DFT may not use (20 atoms): 11 s on 4 vCPUs (Intel Xeon).", "The learned potential PET-OMat, screening and relaxations of candidate slabs, 3 runs (at most 128 atoms): from 2.8 min (1 face) to 17 min (17 faces) on 16 vCPUs (AMD EPYC), summing to 23 min.", "r²SCAN relaxation in a fixed cell, 8 runs (9 k-points, cell with vacuum): from 31 s (40 atoms, 7 steps) to 75 s (60 atoms, 10 steps) on 16 vCPUs, summing to 6.0 min.", "r²SCAN single point, 8 runs (9 k-points, cell with vacuum): from 9 s (40 atoms) to 35 s (60 atoms) on 16 vCPUs, summing to 2.5 min.", "r²SCAN single point, 7 runs: from 19 s (20 atoms, 36 k-points) to 47 s (40 atoms, 4 k-points, cell with vacuum) on 4 vCPUs (Intel Xeon), summing to 3.9 min.", "r²SCAN single point with band energies, 4 runs (60 atoms, 9 k-points, bands at 20 k-points, cell with vacuum): 41 to 59 s each on 16 vCPUs, summing to 3.5 min.", "r²SCAN single point with band energies, 2 runs (20 atoms, bands at 1 k-point): 15 s (18 k-points) and 18 s (3×3×3 k-mesh) on 4 vCPUs (Intel Xeon).", "HSE06 single point with band energies (20 atoms, 18 k-points, bands at 3 k-points): 26 s on 16 vCPUs (Intel Xeon).", "HSE06 single point, 4 runs (40 atoms, 4 k-points, cell with vacuum): 28 to 46 s each on 16 vCPUs, summing to 2.5 min.", "Together these used 10 vCPU-hours.", "These runs were for 4 cuts of its faces together."]}}